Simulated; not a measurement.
{"formula": "Ag2CdSnS4", "space_group": "I-42m", "property": "Pockels effect", "method": {"name": "r²SCAN perturbation theory for χ⁽²⁾, the Raman tensors and the Born charges, and r²SCAN+rVV10 finite displacements for the vibrations at Γ, in a clamped cell at 0 K and at low optical frequency", "program": "The DFT code, with our own scripts for combining those by Veithen, Gonze and Ghosez's formula", "known_error": "The error of these figures isn't known, since our tests against measurement counted no such run."}, "notes": ["The values leave out spin–orbit coupling.", "The remaining notes are on the crystal's structure and ground state.", "r²SCAN+rVV10 puts Cu's and Ag's filled d levels too high, so such a compound's gap is typically 0.6 to 1.1 eV too narrow, and can close."], "caution": "Some of these results are doubtful; see the notes after them.", "structure": {"cell": {"a": 5.705, "c": 11.887}, "sites": [["Ag", "4d", 0, 0.5, 0.25], ["Cd", "2a", 0, 0, 0], ["Sn", "2b", 0, 0, 0.5], ["S", "8i", 0.24, 0.24, 0.3784]], "relaxed_in": "r²SCAN+rVV10", "starting_structure": "a calculated one from the Alexandria database"}, "values": {"largest_r_pm_per_V": null, "largest_n3r_pm_per_V": null, "largest_n3r_over_the_permittivity_along_the_field_pm_per_V": null}, "ground_state": {"method": "r²SCAN+rVV10", "program": "dft", "energy_above_hull_meV_per_atom": 13, "magnetic_order": "none"}, "notes_on_the_results": {"notes": ["This run failed a check, so its figures are only in these notes, as calculated, and aren't given as values. In r²SCAN+rVV10 the least direct gap is only 0.61 eV, which is too small for us to rely on a response of third order.", "The electrons' response keeps r²SCAN's own gap, which is about 0.7 eV on its k-mesh, though a mesh can miss the band edges. The cell is clamped, as above its acoustic resonances, so the part that a piezoelectric strain adds is left out.", "r in pm/V, with its electrons' and its ions' parts in brackets, and x, y and z along a, b and c: r₄₁ = +2.93 (+0.66, +2.28), r₆₃ = +2.59 (+0.69, +1.91), and symmetry gives the rest.", "The largest coefficient for any polarisation of the light and direction of the field is 3.27 pm/V, for light polarised at θ = 52° from z and φ = 45° from x, and a field at θ = 60° from z and φ = 45° from x. The clamped permittivity along that field is 9.93.", "Of that coefficient, taken as positive, the electrons give +0.77 pm/V and the ions +2.50. The ions' largest parts come from the vibrations at 201 cm⁻¹ (+2.76 pm/V, with its kinetic energy 81% on S and 12% on Ag) and 329 cm⁻¹ (−0.63 pm/V, with 81% on S and 19% on Sn).", "The electrons' refractive index n at low frequency is 2.616 for light polarised across c and 2.670 along it. A field E changes the refractive index n by −n³rE/2.", "The product n³r reaches 59.9 pm/V, for about the same light and field as r.", "The ratio of n³r to the clamped permittivity along the field reaches 6.07 pm/V, for about the same light and field as r.", "The remaining notes are on the crystal's structure and ground state.", "Another structure of this formula, one from OQMD in space group Pc, lies 7 meV per atom below the crystal."]}, "run_times": {"this_property": ["r²SCAN DFPT Raman tensors and χ⁽²⁾ with their ground state (8 atoms, 4×4×4 k-mesh, 7×7×7 k-mesh for the density and further k-points of its own for the field's response): 9.2 min on 16 vCPUs (AMD EPYC).", "r²SCAN+rVV10 finite-difference Γ-point phonons with their ground state (8 atoms, 200 k-points): 66 s on 16 vCPUs (AMD EPYC).", "r²SCAN DFPT permittivity and Born charges with their ground state (8 atoms, 200 k-points, 600-point k-mesh for the density and further k-points of its own for the field's response): 33 s on 16 vCPUs (AMD EPYC).", "Together these used 2.9 vCPU-hours."]}}